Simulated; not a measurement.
{"formula": "Mg4GeSi", "space_group": "P4/mmm", "property": "spin–orbit splittings at the band edges", "method": {"name": "r²SCAN with spin–orbit coupling", "program": "dft", "known_error": "In our tests on 11 semiconductors with no atom heavier than tellurium, r²SCAN's split-off energies were typically 5% under the measured ones (in Carrier and Wei, arXiv:cond-mat/0403409), while its gaps are usually too narrow, and its spin splittings have had only one test against measurement (Sakano et al., arXiv:1205.3005)."}, "notes": ["The bands, and so the gap, were made self-consistent with spin–orbit coupling, with no atom moved.", "The crystal has an inversion, which with time reversal keeps every level twofold, so no band's spins are split."], "caution": "The crystal's structure or ground state is in some doubt; see the notes after the results.", "structure": {"cell": {"a": 4.491, "c": 6.352}, "sites": [["Mg", "4i", 0, 0.5, 0.2507], ["Ge", "1a", 0, 0, 0], ["Si", "1d", 0.5, 0.5, 0.5]], "relaxed_in": "r²SCAN", "starting_structure": "a calculated one from the Open Quantum Materials Database"}, "values": {"r²SCAN_gap_without_the_coupling_eV": 0.33, "r²SCAN_gap_with_the_coupling_eV": 0.29, "valence_top_at": "Γ", "conduction_bottom_at": "M", "valence_split_off_energy_eV": 0.11, "valence_spin_splitting_meV": 0, "valence_spin_splitting_coefficient_α_eV_Å": 0, "conduction_spin_splitting_meV": 0, "conduction_spin_splitting_coefficient_α_eV_Å": 0}, "ground_state": {"method": "r²SCAN", "program": "dft", "energy_above_hull_meV_per_atom": 0, "magnetic_order": "none"}, "notes_on_the_results": {"notes": ["Without the coupling, the valence edge at Γ has three levels within 1.0 meV. With it, the second pair of levels there lies 1.4 meV lower than the first, and the third 113 meV lower. That fits one threefold level which the crystal field has split, with a split-off energy of 112 meV, though the levels' orbitals weren't examined.", "Without the coupling, the conduction edge isn't a threefold level that lies clear of the other bands, so it gets no split-off energy.", "The remaining notes are on the crystal's structure and ground state.", "In r²SCAN, a gap as narrow as this crystal's is often half the real one, or less."]}, "run_times": {"this_property": ["r²SCAN+SOC single point with band energies (6 atoms, 108 k-points, with a search for the band edges over many further k-points): 8 s on 16 vCPUs (AMD EPYC)."]}}